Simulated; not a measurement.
{"formula": "LaNiGe", "space_group": "I4_1md", "property": "plasma frequency and Fermi velocity", "method": {"name": "r²SCAN", "program": "The DFT code and BoltzTraP2 26.3.1", "known_error": "In our tests on 28 metals, its plasma frequencies missed the measured ones by 13% in the median and were mostly too high, most of all in the magnets Fe and FeSn, at 1.7 and 2.6 times the measured."}, "notes": ["BoltzTraP2 interpolated the bands from 387 irreducible k-points. The sums over the Fermi surface are at 300 K, without spin–orbit coupling. The plasma frequency is Drude's, unscreened. All electrons are taken to have one mean free path λ, which isn't calculated. Correlations that make electrons heavier are left out."], "structure": {"cell": {"a": 4.215, "c": 14.263}, "sites": [["La", "4a", 0, 0, 0], ["Ni", "4a", 0, 0, 0.4113], ["Ge", "4a", 0, 0, 0.5801]], "relaxed_in": "r²SCAN", "starting_structure": "a calculated one, made by putting other elements into a structure from the Materials Project or the Crystallography Open Database and relaxing it with the learned potential PET-OMat"}, "values": {"plasma_frequency_eV": 2.75, "rms_fermi_velocity_1e5_m_per_s": 2.86, "resistivity_times_mean_free_path_1e-16_ohm_m2": 21.3, "lowest_plasma_frequency_eV": 2.31, "highest_plasma_frequency_eV": 2.95, "resistivity_times_mean_free_path_along_best_axis_1e-16_ohm_m2": 18.2, "resistivity_times_mean_free_path_along_worst_axis_1e-16_ohm_m2": 32.5}, "ground_state": {"method": "r²SCAN", "program": "dft", "energy_above_hull_meV_per_atom": 0, "magnetic_order": "none"}, "notes_on_the_results": {"notes": ["The plasma frequency is 2.95 eV in the ab plane and 2.31 along c, with a root mean square of 2.75. On their own k-mesh, these sums have 0.75 states per eV and atom at the Fermi level.", "The resistivity times λ is 18.2 × 10⁻¹⁶ Ω m² in the ab plane and 32.5 along c, with a harmonic mean of 21.3."]}, "run_times": {"this_property": ["r²SCAN single point with band energies, 2 runs (6 atoms, 400 k-points): 15 s (bands at 65 k-points) and 24 s (bands at 161 k-points) on 4 vCPUs (AMD EPYC).", "r²SCAN single point with band energies, 3 runs (6 atoms, 400 k-points): from 13 s (bands at 387 k-points) to 15 s (bands at 320 k-points) on 16 vCPUs (AMD EPYC), summing to 42 s.", "BoltzTraP2, band interpolation and Boltzmann transport, 3 runs (6 atoms, 7 bands): from 3 s (65 irreducible k-points) to 3 s (387 irreducible k-points) on 4 vCPUs (AMD EPYC), summing to 9 s.", "Together these used 14 vCPU-minutes."]}}